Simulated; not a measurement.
{"formula": "Rb3Fe(PO4)2", "space_group": "C2/m", "property": "Bader charges", "method": {"name": "r²SCAN+U (U = 2.5 eV on Fe), with Bader's analysis of the density", "program": "our DFT code", "known_error": "In our tests on over 100 crystals, our DFT code's and VASP's mean charges of an element differed by 0.01 e in the median, and by about 0.3 e at most, in perchlorates, where our DFT code's match a calculation with all the electrons."}, "notes": ["A Bader charge is not an oxidation state: in a salt it's usually smaller, and in an alloy it also counts how the atoms share the space.", "Our own script averages the atoms' charges, and gives any maximum of the density on a bond between two like atoms of a non-metal or metalloid to those atoms.", "The remaining notes are on the crystal's structure and ground state.", "In our tests on oxides, the gap in r²SCAN with a U missed measured ones by 0.5 eV on average, and was about as often too wide as too narrow.", "r²SCAN+U can choose the wrong magnetic order, or give one to a crystal that really has none."], "structure": {"cell": {"a": 9.325, "b": 5.446, "c": 8.044, "beta": 90.48}, "sites": [["Rb", "2a", 0, 0, 0], ["Rb", "4i", 0.3435, 0, 0.7641], ["Fe", "2c", 0, 0, 0.5], ["P", "4i", 0.3253, 0, 0.297], ["O", "4i", 0.1619, 0, 0.3342], ["O", "4i", 0.3425, 0, 0.1087], ["O", "8j", 0.1039, 0.2666, 0.6301]], "relaxed_in": "r²SCAN+U (U = 2.5 eV on Fe)", "starting_structure": "a calculated one, made by putting other elements into a structure from the Materials Project or the Crystallography Open Database and relaxing it with the learned potential PET-OMat"}, "values": {"mean_charges_e": {"Rb": 0.87, "Fe": 2.08, "P": 3.86, "O": -1.55}, "mean_basin_volumes_Å3": {"Rb": 23.3, "Fe": 7.6, "P": 2.7, "O": 15.2}}, "ground_state": {"method": "r²SCAN+U", "program": "our DFT code", "energy_above_hull_meV_per_atom": 0, "magnetic_order": "antiferromagnetic"}, "run_times": {"this_property": ["Our DFT code, r²SCAN+U single point with Bader charges (28 atoms, 96 k-points, spin-polarised): 36 s on 16 vCPUs (Intel Xeon)."]}}